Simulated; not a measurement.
{"formula": "W3MoSe6S2", "space_group": "P3m1", "property": "Seebeck coefficient against doping and temperature", "of": {"carriers": "electrons"}, "method": {"name": "Boltzmann equation at a constant relaxation time, on HSE06's bands with spin–orbit coupling, as our own script fitted them to its levels and r²SCAN's", "program": "The DFT code and BoltzTraP2 26.3.1", "known_error": "In our tests on 16 doped crystals with gaps under 1 eV in r²SCAN, it missed 66 measured coefficients by 20 μV/K in the median, and nine in ten by under 70. Our checks add no k-points between the lines that a note describes, so a value can occasionally be off by several times what they show, above all where many bands cross near an edge, as in a supercell."}, "notes": ["Each mass is that of one parabolic band with as many electrons and the same conductivity or Seebeck coefficient. Those are of the electrons alone, and count the undoped crystal's own among them.", "While one sign of carrier conducts, the coefficient depends on how the relaxation time changes with energy, and not on its length. The second set of values has scattering in proportion to the density of states, which in doped crystals missed measurements by more, nearly always falling short, and sometimes had the wrong sign.", "Doping only moves the Fermi level in the static crystal's bands, which is crude at 10²¹ per cm³. Phonon drag and polarons are left out, and whether the crystal can be so doped or so heated isn't calculated."], "caution": "Some of these results are doubtful; see the notes after them.", "values": {"net_doping_per_cm3": [1e+18, 1e+19, 1e+20, 1e+21], "seebeck_coefficient_microvolt_per_K": {"300 K": [-419, -227, -59, null], "600 K": [-490, -293, -103, null], "900 K": [-382, -330, -141, null]}, "seebeck_coefficient_with_scattering_by_density_of_states_microvolt_per_K": {"300 K": [-385, -200, -53, null], "600 K": [-471, -276, -89, null], "900 K": [-435, -309, -114, null]}, "seebeck_coefficient_by_axis_microvolt_per_K": {"a": {"300 K": [-419, -227, -59, null], "600 K": [-490, -293, -103, null], "900 K": [-383, -329, -140, null]}, "c": {"300 K": [null, null, null, null], "600 K": [null, null, null, null], "900 K": [null, null, null, null]}}, "conductivity_over_relaxation_time_1e18_per_ohm_m_s": {"300 K": [0.076, 0.74, 6.8, null], "600 K": [0.07, 0.69, 6.4, null], "900 K": [0.091, 0.65, 6.0, null]}, "conductivity_over_relaxation_time_by_axis_1e18_per_ohm_m_s": {"a": {"300 K": [0.11, 1.1, 10, null], "600 K": [0.1, 1.0, 9.6, null], "900 K": [0.14, 0.97, 9.0, null]}, "c": {"300 K": [null, null, null, null], "600 K": [null, null, null, null], "900 K": [null, null, null, null]}}, "undoped_seebeck_coefficient_microvolt_per_K": {"600 K": -169, "900 K": -128}, "undoped_seebeck_coefficient_with_scattering_by_density_of_states_microvolt_per_K": {"600 K": -425, "900 K": -335}, "undoped_seebeck_coefficient_by_axis_microvolt_per_K": {"a": {"600 K": -171, "900 K": -132}, "c": {"600 K": null, "900 K": null}}, "undoped_conductivity_over_relaxation_time_1e18_per_ohm_m_s": {"600 K": 0.0029, "900 K": 0.058}, "undoped_conductivity_over_relaxation_time_by_axis_1e18_per_ohm_m_s": {"a": {"600 K": 0.0044, "900 K": 0.086}, "c": {"600 K": null, "900 K": null}}, "undoped_carriers_of_each_sign_per_cm3": {"600 K": 2.6e+16, "900 K": 5.6e+17}, "fermi_level_above_the_conduction_band_bottom_eV": {"300 K": [-0.07, 0.0, 0.13, null], "600 K": [-0.18, -0.06, 0.12, null], "900 K": [-0.3, -0.13, 0.1, null]}, "conductivity_mass_in_electron_masses": {"300 K": [0.37, 0.38, 0.42, null], "600 K": [0.4, 0.41, 0.44, null], "900 K": [0.43, 0.44, 0.47, null]}, "seebeck_mass_in_electron_masses": {"300 K": [0.56, 0.56, 0.43, null], "600 K": [0.49, 0.48, 0.4, null], "900 K": [0.44, 0.44, 0.4, null]}, "highest_power_factor_over_relaxation_time_1e10_W_per_m_K2_s": {"300 K": 4.3, "600 K": 8.4, "900 K": 15}, "doping_at_that_power_factor_per_cm3": {"300 K": 3e+19, "600 K": 4e+19, "900 K": 8e+20}, "seebeck_coefficient_at_that_power_factor_microvolt_per_K": {"300 K": -156, "600 K": -171, "900 K": -74}, "with_a_coefficient_of_at_least_100_microvolt_per_K": {"highest_power_factor_over_relaxation_time_1e10_W_per_m_K2_s": {"900 K": 12}, "doping_at_that_power_factor_per_cm3": {"900 K": 7e+19}, "seebeck_coefficient_at_that_power_factor_microvolt_per_K": {"900 K": -171}}, "gap_of_these_bands_eV": 0.78}, "structure": {"cell": {"a": 3.266, "c": 25.963}, "sites": [["W", "1a", 0, 0, 0], ["W", "1a", 0, 0, 0.5003], ["W", "1b", "1/3", "2/3", 0.2459], ["Mo", "1b", "1/3", "2/3", 0.7543], ["Se", "1a", 0, 0, 0.1813], ["Se", "1a", 0, 0, 0.3105], ["Se", "1a", 0, 0, 0.69], ["Se", "1a", 0, 0, 0.8187], ["Se", "1b", "1/3", "2/3", 0.4357], ["Se", "1b", "1/3", "2/3", 0.565], ["S", "1b", "1/3", "2/3", 0.059], ["S", "1b", "1/3", "2/3", 0.941]], "relaxed_in": "r²SCAN+rVV10", "starting_structure": "a calculated one from the Alexandria database"}, "ground_state": {"method": "r²SCAN+rVV10", "program": "dft", "energy_above_hull_meV_per_atom": 12, "magnetic_order": "none"}, "notes_on_the_results": {"notes": ["The bands are r²SCAN's, corrected by a fit to HSE06's own levels at 47 k-points. Near the edges the fit misses a point that is left out of it by about 4 meV, on average.", "The bands have a gap of 0.78 eV, against a gap of 0.57 eV in r²SCAN with spin–orbit coupling. HSE06 was made self-consistent on a thin k-mesh, which can widen a narrow gap by about 0.05 eV.", "The sums count the calculated bands' states within 1.2 eV of the band edges, with BoltzTraP2's limit on the Fermi function's argument (fd._FD_XMAX) set to 60. For the second set, our script finds the mean squared velocity at each energy in bins of 0.005 meV, on up to eight randomly shifted k-meshes.", "BoltzTraP2 interpolated the bands from 469 k-points that symmetry leaves distinct, and misses further points near the edges by about 1 meV. The crystal's lattice planes lie up to 26.0 Å apart, so each k-point near a band edge was put on a line of 16 across the zone, at right angles to those planes. As a check, the sums were repeated with lines of half as many, and with a Fourier series that is smoother from one line to the next, each time with other random shifts. That changes the given tables of Seebeck coefficients and conductivities by 5% or less, with a coefficient's size taken as at least 86 μV/K and at most 500. Any that it changes by over 5%, or doesn't give, is null, as is an axis's coefficient wherever its conductivity is. So is any mass or power factor that rests on one, or itself changes by over 10%, or whose best doping isn't settled. The values along an axis are null wherever it conducts under 2% as well as the best, since the fit's errors of a few meV can exceed the bands' own dispersion along it.", "The undoped crystal's own electrons and holes change the coefficient by 10 μV/K or more up to 10¹⁸ per cm³ at 900 K, and the second set's often at heavier doping and lower temperature too. Those values hang on the gap, and on giving electrons and holes the same relaxation time.", "The undoped values hang on the gap, and the coefficient above all on the assumption that electrons and holes have the same relaxation time. At 600 K they hold only for a perfect crystal, since a real one's defects can outnumber so few carriers. At 300 K so few carriers cross the gap that they aren't given.", "A Seebeck coefficient is also null where the Fermi level would lie over 0.5 eV beyond the gap, which wasn't calculated.", "The values without an axis are for grains of all orientations side by side. It can conduct under 5% as well along c as it does at best, so the coefficient there is of little use, and a few carriers of the other sign can set it.", "The highest power factor is sought among the dopings of 10¹⁷ to 10²¹ per cm³ that give the coefficient the carriers' own sign, and leave the Fermi level within 0.5 eV of the gap. At 900 K it is still rising at one of those limits. At 900 K its coefficient is under 100 μV/K in size, so the carriers' own conduction of heat would leave a poor thermoelectric.", "The remaining notes are on the crystal's structure and ground state.", "At its size, the gap in r²SCAN+rVV10 is typically 20 to 40% too narrow, by our tests, and can be under half the real one."]}, "run_times": {"this_property": ["r²SCAN single point, 2 runs (12 atoms): 9 s (49 k-points) and 22 s (225 k-points) on 4 vCPUs (AMD EPYC).", "r²SCAN single point with band energies (12 atoms, 144 k-points, bands at 78 k-points): 14 s on 16 vCPUs (AMD EPYC).", "r²SCAN single point with band energies, 2 runs (12 atoms, 144 k-points): 15 s (bands at 6 k-points) and 20 s (bands at 17 k-points) on 4 vCPUs (AMD EPYC).", "r²SCAN+SOC single point with band energies, 4 runs (12 atoms, 144 k-points): from 20 s (bands at 5 k-points) to 77 s (bands at 56 k-points) on 16 vCPUs (Intel Xeon), summing to 3.3 min.", "Gaussian-process model of a hybrid's correction to the bands, 4 runs: 1 to 2 s each on 4 vCPUs (AMD EPYC), summing to 6 s.", "HSE06+SOC single point with band energies, 6 runs (12 atoms, 25 k-points, light settings): from 1.8 min (bands at 9 k-points) to 5.5 min (bands at 6 k-points) on 32 vCPUs, summing to 23 min.", "r²SCAN+SOC single point with band energies, 5 runs (12 atoms, 144 k-points): from 82 s (bands at 80 k-points) to 1.9 min (bands at 79 k-points) on 16 vCPUs (Intel Xeon), summing to 7.9 min.", "BoltzTraP2, band interpolation and Boltzmann transport, 3 runs (12 atoms, 16 bands): from 26 s (245 irreducible k-points) to 92 s (469 irreducible k-points) on 4 vCPUs (AMD EPYC), summing to 3.2 min.", "Together these used 16 vCPU-hours."]}}